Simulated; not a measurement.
{"formula": "Ti2Te3", "space_group": "P2_1/m", "property": "relaxed structure and formation energy", "method": {"name": "r²SCAN+rVV10", "program": "dft", "known_error": "On compounds with a large volume per atom in our tests, it missed measured formation enthalpies by 0.06 eV per atom and volumes by 1.7% on average. Its competing phases and elements may have used any of our builds. Put on one zero, their energies agreed within 0.13 meV per atom in nine of ten, but about one magnetic run in fifty ended in another state."}, "notes": ["A learned potential took the relaxation's first steps, and DFT finished it. No distortion of lower symmetry was looked for, except any that an order of spins or orbitals brings, so the crystal may be unstable against one.", "The values with spin–orbit coupling rest on a further run, with no atom moved and the spins started along c. All the others leave it out.", "The hull is built from a list of measured and predicted phases of these elements, in the same method. Most of those were relaxed by a learned potential and then loosely by DFT, which in a few left the potential's cell as it was.", "In our tests the cohesive energies of 22 transition metals missed by 0.4 eV per atom on average, and a compound carries its elements' errors in proportion.", "The states at the Fermi level are averaged over about 0.1 eV.", "A label such as Ti1 counts that element's sites, in the structure's order.", "The formation energy is relative to ω-Ti (lower in r²SCAN+rVV10 than its usual form) and trigonal Te.", "r²SCAN+rVV10 can give a metal moments that are too large, or that the real one lacks, and can choose the wrong order."], "caution": "Some of these results are doubtful; see the notes after them.", "values": {"formation_energy_eV_per_atom": -0.871, "energy_above_hull_meV_per_atom": 0, "cohesive_energy_eV_per_atom": 4.34, "band_gap_eV": 0.0, "states_at_fermi_level_per_eV_per_atom": 0.44, "unenhanced_sommerfeld_coefficient_mJ_per_K2_per_mol_of_atoms": 1.04, "density_g_per_cm3": 6.21, "volume_Å3_per_atom": 25.58, "magnetic_order": "ferromagnetic", "kind_of_order_is_decided_in_this_method": false, "net_moment_μB_per_formula_unit": 1.99, "formation_energy_with_spin_orbit_eV_per_atom": -0.863, "band_gap_with_spin_orbit_eV": 0.0, "states_at_fermi_level_with_spin_orbit_per_eV_per_atom": 0.44, "dimensions_of_bonding": 3, "is_polar": false, "nearest_neighbours_Å": {"Ti–Te": 2.69}, "neighbours": {"Ti1": "6 Te (1 at 2.69, 2 at 2.75 and 3 at 2.89 Å) and 1 Ti at 3.40 Å [TiTe₆ octahedron, angles 83 to 99°]", "Ti2": "6 Te at 2.73 to 3.01 Å and 3 Ti (1 at 3.40 and 2 at 3.45 Å) [TiTe₆ octahedron, uneven bonds, angles 78 to 102°]", "Te1": "4 Ti (1 at 2.73, 2 at 2.75 and 1 at 2.89 Å)", "Te2": "3 Ti (1 at 2.69 and 2 at 2.75 Å)", "Te3": "5 Ti (2 at 2.88, 2 at 2.89 and 1 at 3.01 Å)"}, "lowest_mixture_of_other_formulas": [{"formula": "Ti5Te8", "space_group": "C2/m", "share_of_atoms": 0.65, "formation_energy_eV_per_atom": -0.867, "structure_is_from": "the Materials Project"}, {"formula": "Ti3Te4", "space_group": "C2/m", "share_of_atoms": 0.35, "formation_energy_eV_per_atom": -0.875, "structure_is_from": "the Materials Project"}], "energy_above_that_mixture_meV_per_atom": -1}, "structure": {"cell": {"a": 7.032, "b": 3.835, "c": 9.749, "beta": 103.41}, "sites": [["Ti", "2e", 0.1207, 0.25, 0.1475], ["Ti", "2e", 0.2973, 0.25, 0.5034], ["Te", "2e", 0.5214, 0.25, 0.3092], ["Te", "2e", 0.7428, 0.25, 0.0073], ["Te", "2e", 0.9709, 0.25, 0.6559]], "relaxed_in": "r²SCAN+rVV10", "before_relaxation": {"source": "a calculated one from the Open Quantum Materials Database", "space_group": "P2_1/m", "cell": {"a": 7.044, "b": 3.828, "c": 9.658, "beta": 104.86}, "sites": [["Ti", "2e", 0.1281, 0.25, 0.1562], ["Ti", "2e", 0.2883, 0.25, 0.4946], ["Te", "2e", 0.5221, 0.25, 0.312], ["Te", "2e", 0.7445, 0.25, 0.005], ["Te", "2e", 0.9808, 0.25, 0.6593]]}}, "notes_on_the_results": {"notes": ["Through its 6 Te, Ti1 shares a face with 1 Ti, edges with 4 Ti, and corners with 6 Ti (Ti–Te–Ti 126 to 130°). Through its 6 Te, Ti2 shares a face with 1 Ti, edges with 6 Ti, and corners with 6 Ti (Ti–Te–Ti 126 to 130°).", "Another structure of this formula, one built by analogy with a form of Ti₂Se₃, in space group P-31c, lies 5 meV per atom above the crystal, which counts as a tie, and its volume is about 2% smaller.", "The magnetic order is undecided, since the lowest states are too close to rank with confidence."]}, "run_times": {"relaxation_and_ground_state": ["The learned potential PET-MAD, first guess at the structure, which DFT may not use (10 atoms): 17 s on 4 vCPUs (AMD EPYC).", "r²SCAN+rVV10 single point (10 atoms, 36 k-points, spin-polarised): 13 s on 4 vCPUs (AMD EPYC).", "r²SCAN+rVV10 single point, 32 runs: from 6 s (10 atoms, 168 k-points, light settings) to 86 s (40 atoms, 96 k-points, spin-polarised) on 16 vCPUs (AMD EPYC), summing to 11 min.", "r²SCAN+rVV10 relaxation, 4 runs (spin-polarised): from 21 s (10 atoms, 144 k-points, 5 steps) to 86 s (40 atoms, 50 k-points, 6 steps) on 16 vCPUs (AMD EPYC), summing to 3.0 min.", "r²SCAN+rVV10 single point, 5 runs (spin-polarised, light settings): from 57 s to 3.4 min (both of those: 10 atoms, 168 k-points) on 16 vCPUs (AMD EPYC), summing to 11 min.", "r²SCAN+rVV10 single point with band energies (10 atoms, 384 k-points, bands at 270 k-points, spin-polarised): 39 s on 16 vCPUs (AMD EPYC).", "r²SCAN+rVV10 single point with density of states (10 atoms, 80 k-points, 640-point k-mesh for the density of states, spin-polarised): 22 s on 16 vCPUs (AMD EPYC).", "r²SCAN+rVV10+SOC single point with density of states (10 atoms, 80 k-points, 640-point k-mesh for the density of states): 4.0 min on 16 vCPUs (AMD EPYC).", "Together these used 8.0 vCPU-hours."]}}